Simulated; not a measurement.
{"formula": "AcBi2O4At", "space_group": "P4/mmm", "property": "refractive index and optical absorption", "method": {"name": "r²SCAN with spin–orbit coupling, by independent particles, with the shift that would give HSE06's gap without the coupling, and without excitons, local fields or phonons", "program": "dft", "known_error": "In our tests it missed 15 measured gaps of compounds of Tl, Pb or Bi by 0.4 eV on average, mostly too low, and eight refractive indices were 4% too high."}, "notes": ["Each transition is smeared by 0.1 eV, which limits how well an onset is placed.", "The remaining notes are on the crystal's structure and ground state.", "Nearly all the compounds of At from which the hull is built are copies of like elements' compounds, so a missing competing phase is likelier than usual.", "Spin–orbit coupling, left out unless a result names it, is strong in At. In our r²SCAN tests it raised four astatides' formation energies by 0.2 eV per At atom, lowered KAtF₄'s by as much, and narrowed the astatides' gaps by up to 0.9 eV.", "The ground state's two gaps alone don't show whether spin–orbit coupling has inverted the bands.", "With spin–orbit coupling a gap in r²SCAN is usually too narrow, unless the bands are inverted, so it needn't be nearer the real one than the gap without."], "caution": "Some of these results are doubtful; see the notes after them.", "values": {"refractive_index_at_long_wavelengths": 3.03, "electronic_permittivity": 9.18, "refractive_index_at_589_nm": 2.74, "refractive_index_at_589_nm_by_polarisation": {"across c": 2.76, "along c": 2.72}, "birefringence_at_long_wavelengths": 0.679, "birefringence_at_589_nm": 0.036, "abbe_number": null, "onset_of_direct_absorption_at_1_per_μm_eV": 0.55, "onset_above_band_gap_eV": 0.04, "onset_of_direct_absorption_at_10_per_μm_eV": 1.61, "direct_absorption_at_589_nm_per_μm": 8.7, "efficiency_of_an_ideal_solar_cell_0.5_μm_thick_by_direct_absorption_percent": 14.8}, "structure": {"cell": {"a": 4.073, "c": 10.04}, "sites": [["Bi", "2g", 0, 0, 0.2597], ["Ac", "1c", 0.5, 0.5, 0], ["O", "4i", 0, 0.5, 0.1578], ["At", "1d", 0.5, 0.5, 0.5]], "relaxed_in": "r²SCAN", "starting_structure": "a guess, made by putting other elements into another crystal's structure, with its cell estimated from like compounds, by learned potentials and a fit to DFT's volumes"}, "ground_state": {"method": "r²SCAN", "program": "dft", "energy_above_hull_meV_per_atom": 0, "magnetic_order": "none"}, "notes_on_the_results": {"notes": ["Every transition is moved up by 0.34 eV, which without the coupling would make the least direct gap 1.58 eV, as in HSE06. The coupling narrows r²SCAN's least direct gap by 1.03 eV, to 0.21 eV, which the shift makes 0.55 eV. It narrows r²SCAN's band gap by 0.56 eV, and the same change turns the 1.07 eV in HSE06 into 0.51 eV.", "Some polarisation reaches 1 per μm at 0.55 eV, and at 1.44 eV all of them do, a spread of 0.89 eV. By axis, it is first reached at 0.55 eV across c and 1.44 eV along c.", "Up to 8 eV, the mean ε₂, smoothed by 0.1 eV, has 6 peaks, of which the lowest in energy and the most prominent are 3.1 at 0.8 eV, 3.9 at 1.7 eV, 6.6 at 3.7 eV and 7.3 at 4.7 eV.", "Light of 589 nm lies above the direct gap, so the index there is the real part of a complex one, which we haven't tested and which can change fast with the wavelength. The mean index rises by 0.1150 from 656 to 486 nm, for an Abbe number of 15.2, which doesn't count, since the crystal absorbs at or near those wavelengths.", "Sunlight (AM1.5G) offers 66.4 mA/cm² above the band gap of 0.51 eV, of which a film 500 nm thick on a mirror, with no reflection at its front, absorbs 64.0. With only the radiative loss of a perfect absorber with that gap, a film's efficiency would be 14.8%. That is as uncertain as the absorption near the edge.", "Without the coupling, by the same functional and shift, absorption would reach 1 per μm at 1.59 eV, which is 0.52 eV above its band gap of 1.07 eV; the spread between polarisations would be 1.08 eV; at 589 nm the absorption would be 6.0 per μm and the index 2.73; a film's efficiency would be 17.9%.", "The shift exceeds the unshifted direct gap with the coupling, so the strength of the absorption near the edge is uncertain.", "The remaining notes are on the crystal's structure and ground state.", "At its size, the gap in r²SCAN is typically 20 to 40% too narrow, by our tests, and can be under half the real one."]}, "run_times": {"this_property": ["r²SCAN single point (8 atoms, 64 k-points): 6 s on 4 vCPUs (Intel Xeon).", "HSE06 single point with band energies (8 atoms, 147 k-points, bands at 5 k-points): 25 s on 16 vCPUs (Intel Xeon).", "r²SCAN+SOC single point with band energies (8 atoms, 100 k-points, with a search for the band edges over many further k-points): 1.8 min on 16 vCPUs (Intel Xeon).", "r²SCAN+SOC ground state and band symmetries (8 atoms, 144 k-points): 51 s on 16 vCPUs (Intel Xeon).", "r²SCAN+SOC single point with independent-particle optics (8 atoms, 216 k-points, 13,824-point k-mesh for the optics, 90 empty bands): 32 min on 32 vCPUs (Intel Xeon).", "r²SCAN single point with independent-particle optics (8 atoms, 216 k-points, 13,824-point k-mesh for the optics, 45 empty bands): 3.6 min on 16 vCPUs (Intel Xeon).", "r²SCAN single point with independent-particle optics (8 atoms, 196 k-points, 45 empty bands, k·p interpolation between the k-points): 3.0 min on 4 vCPUs (Intel Xeon).", "Together these used 19 vCPU-hours."]}}